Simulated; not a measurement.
{"formula": "MgInAlF6", "space_group": "P312", "property": "Raman spectrum", "method": {"name": "harmonic modes at Γ, from force constants, Born charges and Raman tensors by perturbation theory in r²SCAN, with Placzek's formula for a powder's areas at 532 nm and 300 K, off resonance", "program": "The DFT code, with our own scripts for the modes, their symmetries and their areas", "known_error": "In our tests on 40 insulators, half of 110 measured Raman lines were met within 1.4%, and nine in ten within 7%; the line of largest area was the one that is measured strongest in 8 of 10 crystals (whose spectra we took from memory), and no efficiency was set against a measured one."}, "notes": ["Strongest means of largest area. Widths aren't calculated, and a narrow line may stand taller.", "Only a few kinds of bond are examined in naming a mode's motion, so it may also stretch others.", "Stability away from Γ wasn't calculated.", "The remaining notes are on the crystal's structure and ground state.", "The gap of a halide in r²SCAN is typically 25 to 35% too narrow, by our tests."], "structure": {"cell": {"a": 5.108, "c": 6.015}, "sites": [["Mg", "1a", 0, 0, 0], ["In", "1d", "1/3", "2/3", 0.5], ["Al", "1e", "2/3", "1/3", 0], ["F", "6l", 0.3584, 0.0568, 0.8297]], "relaxed_in": "r²SCAN", "starting_structure": "a calculated one from the Alexandria database"}, "values": {"lines_allowed_by_symmetry": 11, "strongest_line_cm-1": 534, "strongest_line_percent_of_area": 46, "strongest_line_efficiency_1e-9_per_cm_per_sr": 16, "total_efficiency_1e-9_per_cm_per_sr": 34, "lines": [{"frequency_cm-1": 56, "symmetry": "E", "area_percent_of_strongest": "<1", "kinetic_energy_and_motion": "In 59%, F 30%"}, {"frequency_cm-1": 148, "symmetry": "E", "area_percent_of_strongest": 11, "kinetic_energy_and_motion": "F 99%"}, {"frequency_cm-1": 219, "symmetry": "A1", "area_percent_of_strongest": 40, "kinetic_energy_and_motion": "F 100%"}, {"frequency_cm-1": 251, "symmetry": "E", "area_percent_of_strongest": 2, "kinetic_energy_and_motion": "F 96%"}, {"frequency_cm-1": 326, "symmetry": "E", "area_percent_of_strongest": 2, "kinetic_energy_and_motion": "F 86%"}, {"frequency_cm-1": 366, "symmetry": "E", "area_percent_of_strongest": 25, "kinetic_energy_and_motion": "F 97%; stretches Al–F"}, {"frequency_cm-1": 407, "symmetry": "E", "area_percent_of_strongest": 2, "kinetic_energy_and_motion": "F 48%, Mg 39%"}, {"frequency_cm-1": 445, "symmetry": "A1", "area_percent_of_strongest": 19, "kinetic_energy_and_motion": "F 100%"}, {"frequency_cm-1": 457, "symmetry": "E", "area_percent_of_strongest": "<1", "kinetic_energy_and_motion": "F 65%, Mg 24%"}, {"frequency_cm-1": 534, "symmetry": "A1", "area_percent_of_strongest": 100, "kinetic_energy_and_motion": "F 100%; stretches Al–F"}, {"frequency_cm-1": 575, "symmetry": "E", "area_percent_of_strongest": 12, "kinetic_energy_and_motion": "Al 57%, F 39%; stretches Al–F"}], "optical_modes_by_where_symmetry_allows_them": {"Raman": "3A1", "infrared": "5A2", "Raman and infrared": "8E"}, "mean_electronic_permittivity": 2.33}, "ground_state": {"method": "r²SCAN", "program": "dft", "energy_above_hull_meV_per_atom": 49, "magnetic_order": "none"}, "notes_on_the_results": {"notes": ["In the vibration at 534 cm⁻¹, with the largest move of an atom taken as 0.1 Å, the first-order changes of length include +0.10 Å for Al–F (1.82 Å long).", "Polar modes are given at their transverse frequencies, with only the Raman area that is scattered within about 15 cm⁻¹ of those. Their longitudinal and oblique waves scatter at other frequencies, up to 683 cm⁻¹, and are left out of the lines, the total and the shares."]}, "run_times": {"this_property": ["r²SCAN DFPT Γ-point phonons, permittivity and Born charges with their ground state (9 atoms, 81 k-points, further k-points of its own for the field's response): 17 s on 16 vCPUs (AMD EPYC).", "r²SCAN DFPT Raman tensors and χ⁽²⁾ with their ground state (9 atoms, 3×3×3 k-mesh, 4×4×4 k-mesh for the density and further k-points of its own for the field's response): 26 s on 16 vCPUs (AMD EPYC).", "Together these used 11 vCPU-minutes."]}}